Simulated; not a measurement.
{"formula": "CuZn2F8", "space_group": "P-1", "property": "Bader charges", "method": {"name": "r²SCAN+rVV10, with Bader's analysis of the density", "program": "our DFT code", "known_error": "In our tests on over 100 crystals, our DFT code's and VASP's mean charges of an element differed by 0.01 e in the median, and by about 0.3 e at most, in perchlorates, where our DFT code's match a calculation with all the electrons."}, "notes": ["Sites are numbered by element in the order of the structure's list, and are given only where an element's atoms differ by 0.05 e or more.", "A Bader charge is not an oxidation state: in a salt it's usually smaller, and in an alloy it also counts how the atoms share the space.", "Our own script averages the atoms' charges, and gives any maximum of the density on a bond between two like atoms of a non-metal or metalloid to those atoms.", "The remaining notes are on the crystal's structure and ground state.", "Without a U, the gap in r²SCAN+rVV10 of a compound with moments on an open d shell can be several times too narrow.", "r²SCAN+rVV10 can choose the wrong magnetic order, or give one to a crystal that really has none."], "caution": "The crystal's structure or ground state is in some doubt; see the notes after the results.", "values": {"mean_charges_e": {"Cu": 1.8, "Zn": 1.54, "F": -0.61}, "charges_of_unlike_sites_e": {"F1": -0.63, "F2": -0.57, "F3": -0.72, "F4": -0.52}, "mean_basin_volumes_Å3": {"Cu": 6.5, "Zn": 8.9, "F": 12.5}}, "structure": {"cell": {"a": 4.153, "b": 5.193, "c": 6.357, "alpha": 80.45, "beta": 67.91, "gamma": 82.72}, "sites": [["Cu", "1a", 0, 0, 0], ["Zn", "2i", 0.157, 0.5391, 0.7026], ["F", "2i", 0.2105, 0.6533, 0.0269], ["F", "2i", -0.0215, 0.9072, 0.7414], ["F", "2i", 0.319, 0.4128, 0.4058], ["F", "2i", 0.3775, 0.1563, 0.8224]], "relaxed_in": "r²SCAN+rVV10", "starting_structure": "a calculated one from the Alexandria database"}, "ground_state": {"method": "r²SCAN+rVV10", "program": "our DFT code", "energy_above_hull_meV_per_atom": 114, "magnetic_order": "antiferromagnetic"}, "notes_on_the_results": {"notes": ["The remaining notes are on the crystal's structure and ground state.", "The crystal's relaxation moved far from the starting structure.", "The crystal's strongest bonds, judged by their lengths, formed layers before its relaxation, and now form a three-dimensional network."]}, "run_times": {"this_property": ["Our DFT code, r²SCAN+rVV10 single point with Bader charges (22 atoms, 180 k-points, spin-polarised): 47 s on 16 vCPUs (AMD EPYC)."]}}